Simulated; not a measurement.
{"formula": "BN", "space_group": "F-43m", "property": "the elastic constants, and the bulk, shear and Young's moduli", "method": {"name": "small strains, starting from the crystal as relaxed in vdW-DF-cx", "program": "VASP 6.6.1", "run_in": "vdW-DF-cx", "as_run": ["VASP strained the relaxed crystal, in vdW-DF-cx."], "in_general": "The cell is strained slightly along each independent direction, its atoms are relaxed, and the elastic constants are read from the stresses, in the ground state's own method and magnetic order. The moduli are Hill's means for a dense polycrystal at 0 K. They say how a perfect crystal gives at first, and nothing of when it yields or breaks. Our DFT code, VASP or ABINIT gives the forces and stresses, and our own scripts fit the constants to them. Outside our DFT code they also relax the atoms, and they correct VASP's stress for its cutoff."}, "notes": ["VASP strained the relaxed crystal, in vdW-DF-cx."], "structure": {"cell": {"a": 3.62}, "sites": [["B", "4a", 0, 0, 0], ["N", "4c", 0.25, 0.25, 0.25]], "relaxed_in": "vdW-DF-cx", "starting_structure": "a measured one from the Crystallography Open Database"}, "values": {"bulk_modulus_in_GPa": 376, "shear_modulus_in_GPa": 381, "Young's_modulus_in_GPa": 855}, "notes_on_the_results": {"notes": ["Elastic constants in GPa (atoms relaxed under strains of about 1%): C₁₁ = 776, C₁₂ = 175, C₄₄ = 447.", "A polycrystal, by Hill's mean: bulk modulus 376 GPa, shear modulus 381 GPa, Young's modulus 855 GPa, Poisson's ratio 0.12."]}, "run_times": {"this_calculation": ["The learned potential PET-OMat, finite-difference Hessian to precondition DFT's relaxation, 2 runs (2 atoms): 9 to 10 s each on 4 vCPUs (AMD EPYC).", "VASP, vdW-DF-cx relaxation in a fixed cell for the elastic constants, 2 runs (2 atoms, 11×11×11 k-mesh, 2 steps): 16 to 17 s each on 16 vCPUs.", "Together these used 10 vCPU-minutes."]}}